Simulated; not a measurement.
{"molecule": "Zr(OMe)", "what": "How methoxozirconium ionises, takes up an electron and breaks into ions, in the gas", "formula": "CH3OZr", "ligands": {"OMe": "methoxo"}, "about": "Each species is calculated as one molecule in vacuum, in its lowest form found. Molecules are chosen to fill series, and some have never been made.", "series": ["The ions of M(OMe), in the gas", "The ions of ZrX, in the gas", "The ions of Zr(MeCp)ₙ(OMe), in the gas", "The ions of ZrClₙ(OMe), in the gas", "The ions of Zr(OMe)ₙ, in the gas", "Ions by the loss of OMe from M(OMe), in the gas", "Ions by the loss of X from ZrX, in the gas", "Ions by the loss of OMe from Zr(MeCp)ₙ(OMe), in the gas", "Ions by the loss of OMe from ZrClₙ(OMe), in the gas", "Ions by the loss of OMe from Zr(OMe)ₙ, in the gas"], "method": {"program": "PySCF 2.15.1, with density fitting. Our own code converges most of its orbitals, by direct minimisation, moves the atoms, and does some of its sums in a faster order.", "structures": "Relaxed in ωB97X-D3(BJ) and def2-TZVP (def2-SVP on C and H past 12 atoms), with core potentials beyond Kr, and with diffuse s and p functions for an anion. Differences of its forces gave the harmonic vibrations. Hirshfeld's charges and spins rest on spherical, spin-restricted Hartree–Fock atoms in their ground configurations, with fractional fillings.", "search": "A neutral's shapes, conformers and spins were searched with the learned potential OrbMol-v2, and then with DFT. Each ion was relaxed in its likely spins, first in def2-SVP, from the neutral's structure, from forms that the potential proposed and, with up to 8 atoms, from stretched and bent ones. It's the lowest form that any start reached, even if its bonds changed. Other isomers weren't searched for, and may lie lower.", "energies": "Differences of single points on those structures, with all electrons and scalar relativity (X2C), in x2c-TZVPPall with diffuse s, p and d functions (on H, x2c-TZVPall with a diffuse s). Each electronic state is the lowest found in ωB97X-D3(BJ), and the other methods start from it. Open shells are unrestricted, and so is a singlet where that was found to lower it. The main method is ωB97M-V, whose VV10 term is added after convergence, and B2GP-PLYP is a double hybrid. Each species has the spin that is lowest in ωB97M-V, unless all three other functionals put another lower. PBE0, and r²SCAN more so, tend to spread a hole or an extra electron too widely, which makes such ions too stable. An anion counts only if it holds its electron, in ωB97M-V and at its own structure, since the energy of one that doesn't depends on the basis.", "CCSD(T)": "On BHandHLYP's determinant of the same state, in x2c-QZVPPall with diffuse s to f functions (on H, x2c-TZVPPall with diffuse s and p). The empty orbitals are cut to the natural ones with fillings over about 10⁻⁴, and MP2 adds the rest. The valence is correlated, with the outer core of groups 1 to 12 and the filled d shell of groups 13 and 14. It isn't extrapolated to a complete basis.", "shared_terms": "Every method's value includes the same spin–orbit shift, from two-component X2C with Boettger's screening, in a split-valence basis, with 30% exact and 70% non-collinear Slater exchange, whose spin part is scaled where a transition metal's spin would otherwise change. In tests that scaling itself lowered a state by up to 0.14 eV (2% of an ionisation energy), and which states had it isn't recorded. The shift can also miss much of a degenerate level's lowering, which matters most in small radicals of heavy metals. Adiabatic values and thresholds are for 0 K, with the same unscaled zero-point energies. Vertical ones have none. An affinity is positive where the anion lies below the neutral.", "neutrals_whose_search_was_refined_in_PBE0-D3(BJ)_in_dft": ["OCH3"]}, "checks_against_measurements": ["On 24 measured vertical ionisation energies of transition metals' compounds (d⁰ and d¹⁰ halides and oxides, metallocenes and two carbonyls), ωB97M-V is off by a mean of 0.22 eV (2.3%), which passes the limit of 5% that was set beforehand, as do its trends. It had no case like this one, so this counts as unchecked.", "On 23 measured adiabatic ionisation energies of transition metals' compounds (small oxides, carbonyls, Cp compounds and three monofluorides), ωB97M-V is off by a mean of 0.22 eV (2.9%), which passes the limit of 5% that was set beforehand, as do its trends. It had no case like this one, so this counts as unchecked.", "On 36 measured adiabatic electron affinities of transition metals' compounds (mostly oxides and carbonyls, with only two halides), ωB97M-V is off by a mean of 0.20 eV (9.8%), which passes the limit of 12% that was set beforehand, as do its trends. It had no case like this one, so this counts as unchecked.", "On 14 measured vertical detachment energies (two thirds of them of metal halides' closed-shell anions), ωB97M-V is off by a mean of 0.13 eV (2.7%), but that is too few to judge. It gave no value for 1 more. Its mean signed error is -2.0%, and its largest is 0.22 eV. Its differences between related molecules are 17% off, and 5 of the 5 that are clearly not zero have the right sign. The other methods' mean errors are PBE0-D3(BJ) 11.1% on 14, r²SCAN-D4 15.0% on 14, B2GP-PLYP-D3(BJ) 5.4% on 14, CCSD(T) 1.2% on 14.", "On 16 measured thresholds of dissociative ionisation (of halomethanes, three hydrides and three carbonyls), ωB97M-V is off by a mean of 0.25 eV (2.1%), which passes the limit of 3% that was set beforehand, as do its trends. It had no case like this one, so this counts as unchecked.", "Vertical affinities and the other thresholds have no check of their own."], "check_of_the_search": "120 of these molecules, of up to 25 atoms, were drawn at random and calculated again from other starts, with twice the search. Of 63 main-group ones, 59 kept their ionisation energies and adiabatic affinity within 0.05 eV (about 0.5% of an ionisation energy), and in 1 a value changed by over 0.2 eV or only one search found the ion. Of 57 with a transition metal, 54 kept their ionisation energies and adiabatic affinity within 0.05 eV (about 0.5% of an ionisation energy), and in none a value changed by over 0.2 eV or only one search found the ion.", "check_in_a_second_code": "Psi4 1.11 repeated ωB97M-V's single points for 56 small molecules drawn at random, from its own first guess and with no search for the electronic state. Of 99 adiabatic ionisation energies and affinities, 88 agree within 0.02 eV (about 0.2% of an ionisation energy, or 1% of an affinity), and 9 differ by over 0.1 eV. In 8 of those Psi4's total energies are the higher, as they would be if it stopped in a higher state. The median difference is 0.3 meV. ", "doubts": ["One determinant may give only part of the spin–orbit lowering of the free Zr, so thresholds that produce it may be too high.", "One determinant may give only part of the spin–orbit lowering of the free Zr⁺, so thresholds that produce it may be too high.", "One determinant may give only part of the spin–orbit lowering of the free Zr⁻, so thresholds that produce it may be too high.", "Some of these results are doubtful; see the notes after them."], "ionisation": {"vertical_ionisation_energy": {"eV": {"ωB97M-V": 6.05, "PBE0-D3(BJ)": 5.81, "r²SCAN-D4": 5.78, "B2GP-PLYP-D3(BJ)": 5.94, "CCSD(T)": 6.17}, "agreement": "They agree on its sign, and span 0.39 eV (6% of ωB97M-V's).", "of_which_eV": {"spin–orbit": 0.03}}, "adiabatic_ionisation_energy": {"eV": {"ωB97M-V": 6.01, "PBE0-D3(BJ)": 5.77, "r²SCAN-D4": 5.75, "B2GP-PLYP-D3(BJ)": 5.9, "CCSD(T)": 6.13}, "agreement": "They agree on its sign, and span 0.38 eV (6% of ωB97M-V's).", "of_which_eV": {"zero-point": 0.01, "spin–orbit": 0.03}}, "the_ion's_relaxation_from_the_neutral's_structure_in_ωB97M-V_eV": -0.04, "the_orbital_that_is_emptied_in_ωB97M-V": {"percent_on": {"Zr 5s": 87, "Zr 4d": 8, "beyond the free atoms' filled and partly filled shells": 4}, "rms_radius_Å": 2.1, "without_that_electron_it_is_a": "triplet"}}, "attachment": {"vertical_electron_affinity": {"eV": {"ωB97M-V": 0.2, "PBE0-D3(BJ)": 0.44, "r²SCAN-D4": 0.4, "B2GP-PLYP-D3(BJ)": 0.11, "CCSD(T)": 0.22}, "agreement": "They agree on its sign, and span 0.33 eV (165% of ωB97M-V's).", "of_which_eV": {"spin–orbit": -0.03}}, "adiabatic_electron_affinity": {"eV": {"ωB97M-V": 0.33, "PBE0-D3(BJ)": 0.53, "r²SCAN-D4": 0.51, "B2GP-PLYP-D3(BJ)": 0.22, "CCSD(T)": 0.33}, "agreement": "They agree on its sign, and span 0.31 eV (94% of ωB97M-V's).", "of_which_eV": {"zero-point": 0.04, "spin–orbit": -0.03}}, "anion's_vertical_detachment_energy": {"eV": {"ωB97M-V": 0.44, "PBE0-D3(BJ)": 0.63, "r²SCAN-D4": 0.59, "B2GP-PLYP-D3(BJ)": 0.36, "CCSD(T)": 0.45}, "agreement": "They agree on its sign, and span 0.27 eV (61% of ωB97M-V's).", "of_which_eV": {"spin–orbit": -0.03}}, "the_ion's_relaxation_from_the_neutral's_structure_in_ωB97M-V_eV": -0.1, "the_extra_electron's_orbital_in_the_relaxed_anion_in_ωB97M-V": {"percent_on": {"Zr 4d": 96}, "rms_radius_Å": 1.5, "without_that_electron_it_is_a": "doublet"}}, "breaking": {"a_threshold_is": "The least energy that an electron has to bring, for two parts at rest in their lowest forms. An ion can appear later than that, since no barrier or rate of breaking is calculated, and attachment happens only at the molecule's resonances, which aren't calculated either. A negative threshold means that the step gives out energy. To break a bond into neutrals or an ion pair, an electron usually has to excite the molecule first, which can take several eV more than the energy given. Only the breaks that are listed were calculated, and another, such as one within a ligand or the loss of H2 or HX, may need less.", "breaks": [{"parts": [{"species": "Zr", "name": "zirconium atom", "spins": {"Zr": "triplet", "Zr⁺": "quartet", "Zr⁻": "quartet"}, "in_ωB97M-V_eV": {"adiabatic ionisation energy": 6.56, "adiabatic electron affinity": 0.29}}, {"species": "OCH3", "name": "methoxy radical", "spins": {"OCH3": "doublet", "OCH3⁺": "singlet", "OCH3⁻": "singlet"}, "in_ωB97M-V_eV": {"adiabatic ionisation energy, to OCH3⁺ (rearranged)": 7.17, "adiabatic electron affinity": 1.46}, "notes": ["OCH3⁺ has 1 stretched or broken C–H bond (1.89 Å) and 1 new O–H contact at a bonding distance (0.98 Å).", "In the search's def2-SVP, the lowest form with the neutral's bonds is a triplet 3.5 eV higher, which may not be a minimum."]}], "thresholds": [{"bond dissociation energy at 0 K": "Zr(OMe) → Zr + OCH3", "eV": {"ωB97M-V": 4.73, "PBE0-D3(BJ)": 4.71, "r²SCAN-D4": 4.69, "B2GP-PLYP-D3(BJ)": 4.83, "CCSD(T)": 4.94}, "agreement": "They agree on its sign, and span 0.25 eV (5% of ωB97M-V's).", "of_which_eV": {"zero-point": -0.13, "spin–orbit": -0.01}}, {"dissociative ionisation": "e⁻ + Zr(OMe) → Zr⁺ + OCH3 + 2 e⁻", "eV": {"ωB97M-V": 11.29, "PBE0-D3(BJ)": 11.03, "r²SCAN-D4": 11.05, "B2GP-PLYP-D3(BJ)": 11.35, "CCSD(T)": 11.57}, "agreement": "They agree on its sign, and span 0.54 eV (5% of ωB97M-V's).", "of_which_eV": {"zero-point": -0.13, "spin–orbit": 0.03}, "dissociation_energy_of_Zr(OMe)⁺_into_these_in_ωB97M-V_eV": 5.28}, {"dissociative ionisation": "e⁻ + Zr(OMe) → Zr + OCH3⁺ (rearranged) + 2 e⁻", "eV": {"ωB97M-V": 11.91, "PBE0-D3(BJ)": 12.07, "r²SCAN-D4": 12.13, "B2GP-PLYP-D3(BJ)": 12.0, "CCSD(T)": 12.09}, "agreement": "They agree on its sign, and span 0.22 eV (2% of ωB97M-V's).", "of_which_eV": {"zero-point": -0.02, "spin–orbit": -0.01}, "dissociation_energy_of_Zr(OMe)⁺_into_these_in_ωB97M-V_eV": 5.89}, {"dissociative attachment": "e⁻ + Zr(OMe) → Zr⁻ + OCH3", "eV": {"ωB97M-V": 4.44, "PBE0-D3(BJ)": 4.1, "r²SCAN-D4": 4.02, "B2GP-PLYP-D3(BJ)": 4.64, "CCSD(T)": 4.63}, "agreement": "They agree on its sign, and span 0.62 eV (14% of ωB97M-V's).", "of_which_eV": {"zero-point": -0.13, "spin–orbit": 0.03}, "dissociation_energy_of_Zr(OMe)⁻_into_these_in_ωB97M-V_eV": 4.77}, {"dissociative attachment": "e⁻ + Zr(OMe) → Zr + OCH3⁻", "eV": {"ωB97M-V": 3.27, "PBE0-D3(BJ)": 3.33, "r²SCAN-D4": 3.31, "B2GP-PLYP-D3(BJ)": 3.33, "CCSD(T)": 3.4}, "agreement": "They agree on its sign, and span 0.13 eV (4% of ωB97M-V's).", "of_which_eV": {"zero-point": -0.16, "spin–orbit": -0.01}, "dissociation_energy_of_Zr(OMe)⁻_into_these_in_ωB97M-V_eV": 3.6}, {"ion pair": "e⁻ + Zr(OMe) → Zr⁺ + OCH3⁻ + e⁻", "eV": {"ωB97M-V": 9.83, "PBE0-D3(BJ)": 9.66, "r²SCAN-D4": 9.66, "B2GP-PLYP-D3(BJ)": 9.85, "CCSD(T)": 10.03}, "agreement": "They agree on its sign, and span 0.37 eV (4% of ωB97M-V's).", "of_which_eV": {"zero-point": -0.16, "spin–orbit": 0.03}}]}], "notes": ["In ωB97M-V the lowest dissociative ionisation here is e⁻ + Zr(OMe) → Zr⁺ + OCH3 + 2 e⁻, at 11.29 eV. It's the lowest in the other methods too.", "In ωB97M-V the lowest dissociative attachment here is e⁻ + Zr(OMe) → Zr + OCH3⁻, at 3.27 eV. It's the lowest in the other methods too."]}, "structures": [{"species": "Zr(OMe)", "spin": "doublet", "⟨S²⟩_in_ωB97M-V": 0.77, "spins_relaxed": ["doublet", "quartet"], "electronic_energies_of_other_low_spins_over_this_one_eV": {"quartet": {"ωB97M-V": 0.39, "PBE0-D3(BJ)": 0.07, "r²SCAN-D4": 0.07, "B2GP-PLYP-D3(BJ)": 0.44}}, "starts_relaxed": {"by the learned potential": 50, "by DFT": 10}, "in_ωB97X-D3(BJ)": {"parts": [{"part": "Zr", "count": 1, "Hirshfeld_charge_e": 0.15, "Hirshfeld_spin": 1.0}, {"part": "OMe", "count": 1, "distances_Å": {"Zr–O": 1.859}, "Hirshfeld_charge_e": -0.15, "Hirshfeld_spin": 0.0}], "zero_point_energy_eV": 1.129, "harmonic_wavenumbers_cm⁻¹": "129 136 542 1182 1182 1223 1484 1502 1502 3053 3134 3134", "atoms_Å": "Zr 0.000 0.000 0.000; C 0.080 1.679 -2.799; O 0.043 0.951 -1.596; H -0.029 2.746 -2.586; H 1.034 1.507 -3.303; H -0.737 1.356 -3.449"}}, {"species": "Zr(OMe)⁺", "spin": "triplet", "⟨S²⟩_in_ωB97M-V": 2.0, "spins_relaxed": ["singlet", "triplet"], "electronic_energies_of_other_low_spins_over_this_one_eV": {"singlet": {"ωB97M-V": 0.17, "PBE0-D3(BJ)": 0.23, "r²SCAN-D4": 0.21, "B2GP-PLYP-D3(BJ)": 0.22, "note": "This is a mixture of spins (⟨S²⟩ is 0.99 in ωB97M-V), so the pure singlet's gap may differ much. It's probably about twice as large."}}, "starts_relaxed": {"by the learned potential": 28, "by DFT": 6}, "in_ωB97X-D3(BJ)": {"parts": [{"part": "Zr", "count": 1, "Hirshfeld_charge_e": 1.0, "Hirshfeld_spin": 1.99}, {"part": "OMe", "count": 1, "distances_Å": {"Zr–O": 1.816}, "Hirshfeld_charge_e": 0.0, "Hirshfeld_spin": 0.01}], "zero_point_energy_eV": 1.139, "harmonic_wavenumbers_cm⁻¹": "174 178 570 1164 1173 1173 1483 1492 1492 3089 3191 3192", "atoms_Å": "Zr 0.000 0.000 0.000; C -0.014 1.693 -2.776; O -0.008 0.942 -1.553; H -0.134 2.748 -2.529; H 0.933 1.524 -3.286; H -0.847 1.346 -3.386"}}, {"species": "Zr(OMe)⁻", "spin": "triplet", "⟨S²⟩_in_ωB97M-V": 2.04, "spins_relaxed": ["singlet", "triplet", "quintet"], "electronic_energies_of_other_low_spins_over_this_one_eV": {"singlet": {"ωB97M-V": 0.31, "PBE0-D3(BJ)": 0.26, "r²SCAN-D4": 0.14, "B2GP-PLYP-D3(BJ)": 0.22, "note": "This is a mixture of spins (⟨S²⟩ is 1.03 in ωB97M-V), so the pure singlet's gap may differ much. It's probably about twice as large."}}, "starts_relaxed": {"by the learned potential": 42, "by DFT": 9}, "in_ωB97X-D3(BJ)": {"parts": [{"part": "Zr", "count": 1, "Hirshfeld_charge_e": -0.65, "Hirshfeld_spin": 1.97}, {"part": "OMe", "count": 1, "distances_Å": {"Zr–O": 1.958}, "Hirshfeld_charge_e": -0.35, "Hirshfeld_spin": 0.03}], "zero_point_energy_eV": 1.093, "harmonic_wavenumbers_cm⁻¹": "51 54 441 1183 1184 1224 1478 1499 1500 2973 3020 3021", "atoms_Å": "Zr 0.000 0.000 0.000; C -1.256 2.767 -1.380; O -0.707 1.648 -0.786; H -0.651 3.103 -2.236; H -2.273 2.568 -1.750; H -1.319 3.606 -0.670"}}], "notes_on_the_results": {"doubts": ["In the reference determinant of B2GP-PLYP-D3(BJ), Zr(OMe) is a mixture of spins (⟨S²⟩ is 0.95, against 0.75 for a pure doublet), which makes B2GP-PLYP-D3(BJ) less sure.", "In the reference determinant of B2GP-PLYP-D3(BJ), Zr(OMe)⁻ is a mixture of spins (⟨S²⟩ is 2.29, against 2.00 for a pure triplet), which makes B2GP-PLYP-D3(BJ) less sure.", "In the reference determinant of B2GP-PLYP-D3(BJ), Zr(OMe)⁻ at the neutral's structure is a mixture of spins (⟨S²⟩ is 2.30, against 2.00 for a pure triplet), which makes B2GP-PLYP-D3(BJ) less sure.", "In the reference determinant of B2GP-PLYP-D3(BJ), Zr(OMe) at the anion's structure is a mixture of spins (⟨S²⟩ is 1.06, against 0.75 for a pure doublet), which makes B2GP-PLYP-D3(BJ) less sure."]}, "run_times": ["search over shapes, conformers and spins, with the learned potential OrbMol-v2 (6 atoms): 19 s on 4 vCPUs (AMD EPYC).", "ωB97X-D3(BJ) relaxations of a neutral species, with its vibrations, and its single points in four functionals and with spin–orbit coupling, and its ions at that structure, its Hartree–Fock orbitals and its dipole in small fields, in PySCF, 3 runs (1 to 6 atoms): 64 to 907 s each on 4 vCPUs (AMD EPYC).", "CCSD(T) in a quadruple-zeta basis, in PySCF, 3 runs (6 atoms): 226 to 988 s each on 8 vCPUs (AMD EPYC).", "search over the ions' shapes, conformers and spins, with the learned potential OrbMol-v2, 2 runs (5 to 6 atoms): 34 to 37 s each on 4 vCPUs (AMD EPYC).", "ωB97X-D3(BJ) relaxations of a cation, with its vibrations, and its single points in four functionals and with spin–orbit coupling, in PySCF, 3 runs (1 to 6 atoms): 58 to 284 s each on 4 vCPUs (AMD EPYC).", "ωB97X-D3(BJ) relaxations of an anion, with its vibrations, and its single points in four functionals and with spin–orbit coupling, in PySCF, 3 runs (1 to 6 atoms): 65 to 768 s each on 4 vCPUs (AMD EPYC).", "CCSD(T) in a quadruple-zeta basis, in PySCF, 6 runs (1 to 5 atoms): 11 to 35 s each on 4 vCPUs (AMD EPYC)."]}